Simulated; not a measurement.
{"formula": "RhPdCuGa", "space_group": "F-43m", "property": "Bader charges", "method": {"name": "r²SCAN, with Bader's analysis of the density", "program": "our DFT code", "known_error": "In our tests on over 100 crystals, our DFT code's and VASP's mean charges of an element differed by 0.01 e in the median, and by about 0.3 e at most, in perchlorates, where our DFT code's match a calculation with all the electrons."}, "notes": ["A Bader charge is not an oxidation state: in a salt it's usually smaller, and in an alloy it also counts how the atoms share the space.", "Our own script averages the atoms' charges, and gives any maximum of the density on a bond between two like atoms of a non-metal or metalloid to those atoms.", "Electrons between the atoms, as in an electride, count as an atom's unless the density has a maximum there."], "structure": {"cell": {"a": 5.974}, "sites": [["Rh", "4a", 0, 0, 0], ["Pd", "4b", 0.5, 0.5, 0.5], ["Cu", "4c", 0.25, 0.25, 0.25], ["Ga", "4d", 0.75, 0.75, 0.75]], "relaxed_in": "r²SCAN", "starting_structure": "a calculated one from the Alexandria database"}, "values": {"mean_charges_e": {"Rh": -0.46, "Pd": -0.41, "Cu": 0.23, "Ga": 0.65}, "mean_basin_volumes_Å3": {"Rh": 16.0, "Pd": 15.6, "Cu": 10.6, "Ga": 11.1}}, "ground_state": {"method": "r²SCAN", "program": "our DFT code", "energy_above_hull_meV_per_atom": 9, "magnetic_order": "none"}, "run_times": {"this_property": ["Our DFT code, r²SCAN single point with Bader charges (4 atoms, 16×16×16 k-mesh): 19 s on 4 vCPUs (AMD EPYC)."]}}